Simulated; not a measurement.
{"material": "amorphous SiO₂/largely crystalline HfO₂ with an oxide layer of 75% Dy and 25% Na", "family": "dipole layers between amorphous silica and largely crystalline hafnia", "design": {"dopant": "Na", "codopant": "Dy", "share": 75}, "added_cations_1e14_per_cm2": {"Dy": 5.44, "Na": 1.81}, "method": "Learned potentials made this structure. NEP89 quenched the two films, and PET-MAD relaxed them, and then, with every mass set to 25 u, melted the middle of the stack at 5000 K, held it at 3200 K for 4.5 ps, cooled it to 1400 K in 9 ps and then to 100 K, and relaxed it. r²SCAN in our DFT code at 500 eV (PAW, Γ point, dipole correction) then relaxed it for up to 12 steps, towards 0.12 eV/Å. Atoms tagged 0 stayed where the potentials put them, and those tagged 2 moved as one body. The undoped stacks' and crystalline oxides' values were calculated beforehand in our DFT code, with the same PAW files. A threshold shift is the vacuum step of a blank, which is the same stack with a layer of HfO₂, less this stack's. The learned potential is poor for open 4f shells, so it melted Y in place of Dy, and only the DFT relaxation tells the two apart. There Dy is trivalent, with its 4f electrons held in the core, so their levels are left out of the gap.", "check_against_measurements": "This method missed its check: for six elements, differences between mean shifts were 0.32 V off, where 0.25 was allowed and predicting no change gives 0.44. That supports a large change's direction, and not its size. The other quantities are unchecked. Measured with Dy alone, in other stacks: about −0.25 V from a 1 nm cap, of which an unknown share reached the interface (Van Elshocht et al., Journal of Vacuum Science and Technology B 27, 209, 2009). No measured shift was compared for Na.", "limits": "There is no silicon channel, gate metal or fixed charge, and the layer was put at the interface by hand. The potentials have no explicit long-range electrostatics. PET-MAD's energies favour large dipoles more than r²SCAN's do, so it probably exaggerates differences between layers. The slab's free faces can set its gap. The melt's height is fixed by an assumed volume for each oxide, which the added thickness mostly repeats.", "note": "This is one small glass. Its step scatters from glass to glass by 0.6 to 1.2 V, depending on the layer, so only the mean of many is a prediction. A state's shares are as our DFT code divides it among the atoms, and another division would give other shares.", "caution": "Some of these results are doubtful; see the notes after them.", "zero_of_the_shifts": "The blank only adds HfO₂ to HfO₂, which should shift nothing, yet its vacuum step lies 0.26 ± 0.05 V from that of the stack with no layer, for an unknown cause. So the zero of these shifts is unsure by about that much, and those from the blank were mostly more negative than the measured ones.", "threshold_shift_of_all_cells_V": {"mean": -0.84, "standard_error": 0.089, "cells": 127, "mean_from_the_stack_with_no_layer": -0.579}, "r2SCAN": {"vacuum_step_hafnia_less_silica_eV": 0.601, "slab_gap_eV": 3.432, "highest_filled_state_shares": {"O": 0.95, "Si": 0.0, "Hf": 0.04, "Na": 0.0, "Dy": 0.0}, "lowest_empty_state_shares": {"O": 0.67, "Si": 0.22, "Hf": 0.01, "Na": 0.08, "Dy": 0.03}, "threshold_shift_V": -2.015, "largest_force_left_eV_per_angstrom": 0.065, "dopants": {"Dy": {"effective_coordination_number": 5.39, "oxygen_bond_angstrom": 2.272, "share_of_its_oxygens_on_Si": 0.3, "share_of_its_oxygens_on_Hf": 0.78}, "Na": {"effective_coordination_number": 2.88, "oxygen_bond_angstrom": 2.321, "share_of_its_oxygens_on_Si": 0.83, "share_of_its_oxygens_on_Hf": 0.33}}, "Si_O_Si_bridges": 43, "oxygens_on_one_Si": 10, "O_O_bonds": 0}, "structure_from_the_learned_potentials": {"cell_angstrom": [10.5, 10.5, 29.0], "elements": "O O O O O Si Si O Si Si Si O Si Si O O O Si O Si Si O O Si Si Si O O O O O Si O O O O O O O O Si O O O Si O O O O O O O O Si O O O Si Si O Si Si Si O Si O Si O O O O O Hf O O O Hf O Hf O O O O O O O Hf O O O Hf Hf O O O O Hf O O O O O O Hf Hf O Hf O Hf O O Hf O O Hf Hf O O Hf O Hf O Hf O Hf O Hf O O Hf O Hf O O Hf O O O O O O O Hf Hf Na O O O O O Dy Dy O Dy Dy Dy O Dy O O Na O", "tags": "101011000000111100101101001100010011001110100001010111001011010010110110211222221212112212212221212111111112222111222112211211122212121221211211111111111111111111", "positions_angstrom": [[10.152, 7.361, 10.598], [6.463, 9.793, 5.253], [7.854, 6.038, 13.249], [7.145, 3.904, 5.634], [5.523, 5.684, 12.42], [9.398, 0.749, 9.031], [5.062, 9.721, 6.091], [4.737, 3.018, 6.177], [2.286, 0.317, 6.171], [1.471, 7.931, 7.44], [6.609, 5.971, 8.526], [3.157, 4.156, 7.907], [2.047, 1.204, 16.377], [0.18, 5.844, 10.948], [1.382, 8.202, 8.983], [0.622, 1.663, 15.613], [5.326, 6.929, 8.152], [5.747, 4.28, 6.369], [2.004, 0.432, 12.816], [3.699, 2.698, 7.367], [0.523, 8.682, 10.23], [4.701, 4.213, 10.305], [3.79, 0.089, 5.535], [5.985, 4.753, 11.15], [8.681, 3.822, 6.202], [6.807, 9.943, 8.521], [10.134, 10.056, 9.906], [4.229, 9.495, 11.831], [4.597, 8.189, 5.982], [6.177, 4.528, 7.92], [0.676, 4.201, 8.546], [4.144, 2.699, 10.044], [8.748, 3.639, 7.822], [8.982, 10.395, 5.314], [0.333, 5.697, 12.525], [6.813, 5.703, 10.116], [1.889, 9.407, 6.883], [8.011, 6.479, 7.806], [9.82, 2.181, 9.746], [7.779, 0.669, 9.043], [2.11, 4.342, 9.202], [4.516, 2.015, 8.586], [8.522, 6.763, 15.875], [9.978, 0.842, 7.53], [9.97, 1.032, 5.914], [5.452, 10.163, 7.63], [8.366, 7.775, 5.491], [2.514, 2.986, 10.074], [2.732, 6.909, 7.188], [1.647, 8.98, 11.306], [0.962, 0.732, 5.307], [2.461, 8.49, 13.696], [4.538, 1.833, 11.319], [2.696, 9.519, 12.465], [9.45, 2.54, 5.555], [2.49, 1.681, 7.044], [6.539, 8.212, 12.156], [7.912, 9.303, 5.832], [5.834, 9.498, 11.483], [6.226, 9.31, 9.895], [9.066, 6.73, 6.546], [6.498, 6.92, 13.136], [4.341, 6.862, 6.842], [4.889, 5.607, 5.937], [5.87, 1.905, 12.292], [9.337, 5.275, 5.864], [9.748, 3.705, 9.099], [6.501, 0.426, 11.98], [0.046, 7.358, 6.876], [1.741, 5.534, 10.285], [9.582, 4.762, 10.326], [7.828, 9.237, 7.466], [9.62, 9.421, 22.207], [9.507, 5.773, 19.918], [1.54, 0.719, 17.892], [0.233, 0.671, 21.927], [6.952, 7.67, 23.298], [5.8, 2.421, 23.737], [4.361, 2.419, 22.217], [2.992, 9.412, 23.679], [6.702, 8.892, 16.745], [0.548, 5.921, 23.743], [8.871, 0.242, 15.176], [5.801, 5.924, 23.737], [6.288, 5.038, 15.971], [0.31, 9.174, 16.323], [6.952, 4.171, 23.303], [2.991, 5.916, 23.691], [9.569, 9.472, 20.086], [0.234, 4.169, 21.93], [9.617, 2.421, 22.21], [3.128, 7.886, 19.518], [2.955, 0.669, 21.732], [5.48, 4.169, 21.921], [2.992, 2.411, 23.696], [3.007, 2.514, 16.289], [9.619, 5.921, 22.206], [1.646, 4.885, 18.572], [0.548, 2.418, 23.747], [3.774, 6.35, 16.002], [4.237, 2.381, 20.095], [4.334, 9.492, 20.048], [7.088, 9.246, 19.617], [2.835, 0.871, 19.575], [0.033, 3.908, 19.451], [9.794, 3.494, 17.678], [9.82, 6.222, 14.313], [5.482, 7.667, 21.912], [4.363, 5.917, 22.216], [2.958, 7.657, 21.731], [8.239, 2.425, 23.675], [8.224, 7.498, 19.505], [4.163, 0.636, 17.961], [4.256, 4.154, 17.901], [1.7, 7.666, 23.316], [1.699, 4.166, 23.323], [8.208, 4.171, 21.718], [5.872, 7.392, 14.523], [5.684, 6.917, 16.488], [8.208, 0.675, 21.718], [6.949, 0.672, 23.3], [4.402, 8.088, 17.839], [0.393, 9.424, 18.41], [8.239, 9.422, 23.668], [3.262, 4.139, 19.611], [9.381, 2.314, 20.096], [8.242, 0.597, 19.622], [2.956, 4.159, 21.739], [0.549, 9.419, 23.744], [4.365, 9.417, 22.209], [1.689, 2.653, 19.766], [1.701, 0.667, 23.318], [9.312, 0.443, 17.888], [0.236, 7.672, 21.922], [9.206, 1.791, 16.412], [5.8, 9.421, 23.73], [8.24, 5.925, 23.67], [1.707, 7.812, 18.106], [8.21, 7.669, 21.715], [7.42, 2.732, 16.301], [3.899, 6.032, 20.08], [5.478, 0.671, 21.915], [8.743, 8.762, 16.046], [5.619, 9.731, 18.331], [2.555, 6.288, 13.143], [9.286, 8.121, 17.978], [6.659, 1.095, 18.504], [9.141, 4.346, 14.976], [6.682, 3.344, 11.72], [2.514, 10.372, 15.6], [8.226, 4.969, 17.06], [2.387, 8.089, 15.971], [1.826, 9.579, 19.863], [5.258, 2.417, 17.18], [7.123, 3.998, 14.268], [2.43, 4.725, 16.53], [9.674, 8.29, 14.194], [0.496, 10.202, 14.365], [5.761, 2.268, 13.822], [7.003, 6.488, 18.284], [1.146, 1.539, 11.16], [1.112, 6.144, 15.295]]}, "structure_after_r2SCAN": {"cell_angstrom": [10.5, 10.5, 29.0], "elements": "O O O O O Si Si O Si Si Si O Si Si O O O Si O Si Si O O Si Si Si O O O O O Si O O O O O O O O Si O O O Si O O O O O O O O Si O O O Si Si O Si Si Si O Si O Si O O O O O Hf O O O Hf O Hf O O O O O O O Hf O O O Hf Hf O O O O Hf O O O O O O Hf Hf O Hf O Hf O O Hf O O Hf Hf O O Hf O Hf O Hf O Hf O Hf O O Hf O Hf O O Hf O O O O O O O Hf Hf Na O O O O O Dy Dy O Dy Dy Dy O Dy O O Na O", "tags": "101011000000111100101101001100010011001110100001010111001011010010110110211222221212112212212221212111111112222111222112211211122212121221211211111111111111111111", "positions_angstrom": [[10.177, 7.362, 10.634], [6.463, 9.793, 5.253], [8.089, 5.998, 13.216], [7.145, 3.904, 5.634], [5.718, 5.629, 12.443], [9.397, 0.748, 9.038], [5.062, 9.721, 6.091], [4.737, 3.018, 6.177], [2.286, 0.317, 6.171], [1.471, 7.931, 7.44], [6.609, 5.971, 8.526], [3.157, 4.156, 7.907], [2.414, 1.133, 16.308], [0.234, 5.848, 10.939], [1.354, 8.198, 8.974], [0.971, 1.597, 15.575], [5.326, 6.929, 8.152], [5.747, 4.28, 6.369], [2.205, 0.42, 12.74], [3.699, 2.698, 7.367], [0.533, 8.686, 10.244], [4.751, 4.221, 10.331], [3.79, 0.089, 5.535], [6.085, 4.713, 11.142], [8.681, 3.822, 6.202], [6.807, 9.943, 8.521], [10.116, 10.038, 9.889], [4.34, 9.408, 11.723], [4.597, 8.189, 5.982], [6.177, 4.528, 7.92], [0.676, 4.201, 8.546], [4.184, 2.711, 10.064], [8.748, 3.639, 7.822], [8.982, 10.395, 5.314], [0.5, 5.645, 12.485], [6.865, 5.693, 10.094], [1.889, 9.407, 6.883], [8.011, 6.479, 7.806], [9.822, 2.181, 9.748], [7.771, 0.688, 9.013], [2.118, 4.343, 9.195], [4.516, 2.015, 8.586], [8.843, 6.703, 15.877], [9.978, 0.842, 7.53], [9.97, 1.032, 5.914], [5.452, 10.163, 7.63], [8.366, 7.775, 5.491], [2.549, 3.009, 10.09], [2.732, 6.909, 7.188], [1.697, 8.992, 11.268], [0.962, 0.732, 5.307], [2.613, 8.444, 13.6], [4.622, 1.832, 11.316], [2.828, 9.484, 12.383], [9.45, 2.54, 5.555], [2.49, 1.681, 7.044], [6.686, 8.158, 12.122], [7.912, 9.303, 5.832], [5.95, 9.432, 11.465], [6.303, 9.241, 9.867], [9.066, 6.73, 6.546], [6.729, 6.867, 13.122], [4.341, 6.862, 6.842], [4.889, 5.607, 5.937], [5.996, 1.882, 12.242], [9.337, 5.275, 5.864], [9.751, 3.708, 9.107], [6.588, 0.382, 11.927], [0.046, 7.358, 6.876], [1.77, 5.572, 10.219], [9.614, 4.768, 10.335], [7.828, 9.237, 7.466], [10.07, 9.379, 22.151], [9.916, 5.72, 19.842], [1.942, 0.661, 17.832], [0.683, 0.629, 21.872], [7.401, 7.628, 23.242], [6.25, 2.379, 23.681], [4.811, 2.377, 22.162], [3.442, 9.37, 23.624], [7.072, 8.836, 16.708], [0.998, 5.879, 23.687], [9.209, 0.192, 15.15], [6.251, 5.882, 23.681], [6.626, 4.991, 15.969], [0.671, 9.095, 16.278], [7.402, 4.129, 23.247], [3.441, 5.874, 23.635], [10.002, 9.442, 20.033], [0.683, 4.127, 21.875], [10.067, 2.379, 22.154], [3.537, 7.841, 19.474], [3.405, 0.627, 21.676], [5.93, 4.127, 21.865], [3.442, 2.369, 23.64], [3.38, 2.437, 16.228], [10.069, 5.879, 22.15], [2.046, 4.839, 18.518], [0.998, 2.376, 23.691], [4.108, 6.295, 15.98], [4.662, 2.345, 20.008], [4.761, 9.436, 19.999], [7.514, 9.197, 19.571], [3.24, 0.836, 19.528], [0.428, 3.858, 19.388], [10.168, 3.447, 17.612], [10.102, 6.174, 14.323], [5.932, 7.625, 21.856], [4.813, 5.875, 22.161], [3.408, 7.615, 21.676], [8.689, 2.383, 23.619], [8.622, 7.437, 19.474], [4.56, 0.564, 17.913], [4.615, 4.113, 17.826], [2.15, 7.624, 23.261], [2.148, 4.124, 23.267], [8.658, 4.129, 21.662], [6.151, 7.358, 14.517], [6.027, 6.874, 16.486], [8.658, 0.633, 21.662], [7.399, 0.63, 23.245], [4.806, 8.033, 17.812], [0.802, 9.374, 18.368], [8.689, 9.38, 23.612], [3.668, 4.105, 19.562], [9.812, 2.257, 20.029], [8.662, 0.541, 19.586], [3.406, 4.117, 21.683], [0.999, 9.377, 23.688], [4.815, 9.375, 22.153], [2.104, 2.608, 19.704], [2.15, 0.625, 23.263], [9.708, 0.384, 17.83], [0.686, 7.63, 21.867], [9.561, 1.746, 16.383], [6.25, 9.379, 23.675], [8.69, 5.883, 23.614], [2.108, 7.766, 18.055], [8.66, 7.627, 21.66], [7.758, 2.678, 16.246], [4.323, 5.99, 20.015], [5.928, 0.629, 21.86], [9.087, 8.71, 16.044], [6.028, 9.687, 18.314], [2.73, 6.224, 13.126], [9.671, 8.07, 17.951], [7.073, 1.045, 18.468], [9.433, 4.293, 14.93], [6.805, 3.284, 11.589], [2.858, 10.302, 15.518], [8.551, 4.9, 17.065], [2.707, 8.017, 15.909], [2.247, 9.537, 19.809], [5.623, 2.347, 17.188], [7.394, 3.953, 14.279], [2.802, 4.646, 16.486], [9.957, 8.234, 14.174], [0.785, 10.126, 14.349], [5.966, 2.272, 13.766], [7.376, 6.438, 18.268], [1.157, 1.692, 11.32], [1.435, 6.084, 15.226]]}, "notes_on_the_results": {"known_limit": "Where our DFT code holds a lanthanide's 4f shell in the core, it uses pslibrary's PAW files with an added f projector. That projector was set by agreement with VASP, so a repeat in VASP isn't wholly independent. "}, "run_times": ["melt and quench of 2 cells with the learned potential PET-MAD, 64 runs (162 atoms): 2,286 to 7,151 s each on 4 vCPUs (AMD EPYC, Intel Xeon).", "r²SCAN relaxation in our DFT code, 127 runs (162 atoms): 120 to 1,140 s each on 16 vCPUs (AMD EPYC, Intel Xeon).", "HSE06 single point in our DFT code, 4 runs (162 atoms): 818 to 1,476 s each on 16 vCPUs (Intel Xeon)."]}